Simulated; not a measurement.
{"formula": "VCoGe", "space_group": "F-43m", "property": "phonon spectrum", "method": {"name": "harmonic phonons by finite displacements in r²SCAN", "program": "The DFT code for the forces and phonopy 4.13 for the interpolation, with our own scripts for the force constants and sums", "known_error": "In our tests of r²SCAN on insulators without moments, the highest optical frequency at Γ, without any longitudinal shift, was typically 1.3% from the measured one (91 crystals) and the entropy at 298 K 1.2% (62), with nine in ten within about 6 and 4%, but one soft polar mode was 30% too low."}, "notes": ["The force constants are from frozen waves at 8 distinct wavevectors, on a superlattice that is at least 15 Å across.", "The LO–TO splitting is from Born charges and ε∞ found by perturbation theory with r²SCAN.", "The optical frequencies at Γ are without the shift of the longitudinal modes.", "The sums over the modes are given whether or not the crystal survives to each temperature, and leave out anharmonicity and thermal expansion.", "An instability between the calculated wavevectors could be missed, as could a weak one to a uniform strain.", "The Debye temperature is that of a Debye spectrum with the same mean frequency, and can lie far from the usual one, which rests on the sound waves.", "The dispersion's lines are in the reciprocal axes of the conventional cell, and run from Γ up to the wave that doubles the primitive cell. A point with * is interpolated, which is least sure for the lowest branches, and can make a real mode imaginary. At ζ = 0 the longitudinal modes have their shift for that direction.", "The remaining notes are on the crystal's structure and ground state.", "In an intermetallic compound, boride, carbide or silicide of a transition metal, the gap in r²SCAN can be too wide as well as too narrow."], "structure": {"cell": {"a": 5.469}, "sites": [["V", "4a", 0, 0, 0], ["Co", "4c", 0.25, 0.25, 0.25], ["Ge", "4b", 0.5, 0.5, 0.5]], "relaxed_in": "r²SCAN", "starting_structure": "a calculated one from the Open Quantum Materials Database"}, "values": {"has_imaginary_modes": false, "highest_frequency_cm-1": 378, "optical_frequencies_at_gamma_cm-1": [257, 257, 257, 300, 300, 300], "highest_longitudinal_frequency_at_gamma_cm-1": 378, "frequencies_at_zone_boundary_cm-1": {"X": [148, 148, 162, 251, 251, 303, 303, 318, 318], "L": [153, 153, 226, 238, 238, 279, 292, 292, 327]}, "dispersion_cm-1": {"(ζ, 0, 0)": {"ζ = 0": [0, 0, 0, 257, 257, 258, 300, 300, 378], "ζ = 1/4*": [55, 55, 99, 247, 261, 261, 297, 297, 375], "ζ = 1/2": [102, 102, 186, 220, 267, 267, 293, 293, 367], "ζ = 3/4*": [135, 135, 178, 259, 259, 265, 299, 299, 350], "ζ = 1": [148, 148, 162, 251, 251, 303, 303, 318, 318]}, "(ζ, ζ, 0)": {"ζ = 0": [0, 0, 0, 257, 257, 258, 300, 300, 378], "ζ = 1/4*": [77, 79, 136, 249, 251, 268, 295, 298, 367], "ζ = 1/2": [141, 145, 205, 230, 244, 285, 296, 296, 339], "ζ = 3/4*": [159, 159, 178, 239, 260, 283, 297, 315, 322], "ζ = 1": [148, 148, 162, 251, 251, 303, 303, 318, 318]}, "(ζ, ζ, ζ)": {"ζ = 0": [0, 0, 0, 257, 257, 258, 300, 300, 378], "ζ = 1/8*": [48, 48, 88, 256, 256, 259, 298, 298, 373], "ζ = 1/4": [94, 94, 163, 253, 253, 260, 296, 296, 361], "ζ = 3/8*": [134, 134, 213, 245, 245, 265, 293, 293, 342], "ζ = 1/2": [153, 153, 226, 238, 238, 279, 292, 292, 327]}}, "density_of_states": {"bin_width_cm-1": 20, "percent_of_modes": [0, 0, 0, 1, 1, 2, 4, 11, 6, 6, 2, 6, 14, 12, 16, 8, 6, 3, 2]}, "mean_frequency_cm-1": 241, "mean_frequency_by_element_cm-1": {"V": 257, "Co": 256, "Ge": 209}, "debye_temperature_of_the_mean_frequency_K": 462, "widest_gap_cm-1": 0, "zero_point_energy_meV_per_atom": 44.8, "vibrational_free_energy_meV_per_atom": {"50 K": 45, "100 K": 43, "200 K": 32, "298 K": 12, "600 K": -91, "1000 K": -287}, "vibrational_entropy_J_per_K_mol_atoms": {"50 K": 0.9, "100 K": 5.1, "200 K": 15.7, "298 K": 24.0, "600 K": 40.4, "1000 K": 52.9}, "isochoric_heat_capacity_J_per_K_mol_atoms": {"50 K": 2.6, "100 K": 10.5, "200 K": 19.3, "298 K": 22.2, "600 K": 24.2, "1000 K": 24.7}, "isochoric_specific_heat_at_298_K_J_per_g_K": 0.364, "mean_on_site_force_constant_N_per_m": {"V": 210, "Co": 245, "Ge": 206}, "rms_displacement_along_one_axis_at_298_K_Å": {"V": 0.059, "Co": 0.058, "Ge": 0.061}, "rms_displacement_along_one_axis_at_0_K_Å": {"V": 0.038, "Co": 0.036, "Ge": 0.036}}, "ground_state": {"method": "r²SCAN", "program": "dft", "energy_above_hull_meV_per_atom": 0, "magnetic_order": "none"}, "notes_on_the_results": {"notes": ["The zone's boundary is listed only where a wave doubles the cell. The softest mode there has 61% of its kinetic energy on Ge, 25% on Co and 15% on V, and moves the atoms mostly across the wavevector. Ge moves furthest.", "The spectrum has no gap wider than 6 cm⁻¹."]}, "run_times": {"this_property": ["r²SCAN single point, 3 runs (3 atoms, 12×12×12 k-mesh): 8 to 29 s each on 4 vCPUs (AMD EPYC), summing to 65 s.", "r²SCAN single point, 21 runs: from 15 s (6 atoms, 864 k-points) to 40 s (12 atoms, 432 k-points) on 16 vCPUs, summing to 10 min.", "r²SCAN DFPT permittivity and Born charges with their ground state (3 atoms, 7×7×7 k-mesh, further k-points of its own for the field's response): 17 s on 4 vCPUs (AMD EPYC).", "phonopy, phonon spectrum and thermal properties from given force constants (3 atoms): 1 s on 4 vCPUs (Intel Xeon).", "phonopy, phonon density of states from given force constants (3 atoms): 2 s on 4 vCPUs (Intel Xeon).", "phonopy, phonon dispersion from given force constants (3 atoms): 1 s on 4 vCPUs (Intel Xeon).", "Together these used 2.8 vCPU-hours."]}}